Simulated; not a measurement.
{"formula": "CaPd4Sn12", "space_group": "Im-3", "property": "Mössbauer parameters", "of": {"nucleus": "119Sn"}, "method": {"name": "r²SCAN", "program": "dft", "known_error": "In our tests its isomer shifts missed 27 measured ones by 0.12 mm/s on average, and its splittings were typically a quarter off, and too large for tin(II)."}, "notes": ["The parameters are for atoms at rest. Velocities are for the γ ray of 23.87 keV. The splitting has the sign of eQVzz, for the excited level's tabulated quadrupole moment Q of −132 mb (Stone, IAEA, INDC(NDS)-0833, 2021).", "The isomer shift is against CaSnO₃ or SnO₂, from the density at the nucleus by a straight line that is fitted to the measured shifts of 27 sites. How well it ranks similar crystals hasn't been tested.", "Spin–orbit coupling is left out, which can move the gradients at and beside Sn. In our tests it moved some heavy elements' by next to nothing, and Bi's in Bi₂Se₃ by over half.", "Where the asymmetry is near 1, the signs and Vzz's axis say little.", "The remaining notes are on the crystal's structure and ground state.", "r²SCAN puts grey tin, the reference for Sn, about 0.1 eV per atom too far below white tin, the metal (against the real difference in Mehl et al., arXiv:2010.07168). So a metal's formation energy can be about 0.1 eV too high for each Sn atom, as our fit to measured intermetallics also finds, with a wide scatter. That changes its energy above the hull only where elemental Sn is a competing phase."], "structure": {"cell": {"a": 9.458}, "sites": [["Ca", "2a", 0, 0, 0], ["Pd", "8c", 0.25, 0.25, 0.25], ["Sn", "24g", 0, 0.1593, 0.3438]], "relaxed_in": "r²SCAN", "starting_structure": "a calculated one from the Alexandria database"}, "values": {"sites": {"Sn": {"isomer_shift_mm_per_s": 2.27, "quadrupole_splitting_mm_per_s": 0.75, "Vzz_1e21_V_per_m2": 7.93, "asymmetry": 0.98}}}, "ground_state": {"method": "r²SCAN", "program": "dft", "energy_above_hull_meV_per_atom": 55, "magnetic_order": "none"}, "notes_on_the_results": {"notes": ["At Sn the asymmetry is so near 1 that the quadrupole splitting and Vzz have no sign.", "By Löwdin's projections, Sn's valence shell holds 1.52 s and 2.53 p electrons, of which the p orbital along the axis of Vzz holds 0.90 electrons, and the two across it 0.82 each on average. These counts move charge from anions to cations, so they compare only between sites with like neighbours, and to about 0.03 electron. In our tests an imbalance of under 0.2 electron followed the gradient poorly. In a few test crystals an s electron was worth about +3.6 mm/s of shift, and a p electron −0.4."]}, "run_times": {"this_property": ["r²SCAN single point with electric field gradients (17 atoms, 8×8×8 k-mesh): 8 s on 16 vCPUs (AMD EPYC).", "r²SCAN single point with electric field gradients (17 atoms, 6×6×6 k-mesh): 32 s on 4 vCPUs (Intel Xeon).", "r²SCAN single point (17 atoms, 6×6×6 k-mesh): 40 s on 4 vCPUs (Intel Xeon).", "Together these used 6.9 vCPU-minutes."]}}